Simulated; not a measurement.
{"formula": "K2Mg(SeO3)2", "space_group": "R-3m", "property": "band gap", "method": {"name": "HSE06, without phonons or spin–orbit coupling, but for the values that name the coupling", "program": "dft"}, "notes": ["HSE06's band edges were sought on its k-mesh, at points where the ground state's bands lie at or near their edges, and where its own levels pointed to a narrower gap. So a place that symmetry doesn't fix is usually taken from those bands, and is only rough.", "Coordinates of k are in the reciprocal axes of the conventional cell."], "values": {"band_gap_eV": 6.08, "gap_type": "indirect, but nearly direct", "valence_top_at": "near k = (0.19, 0.41, 1)", "conduction_bottom_at": "near k = (0.32, 0.32, 0)", "least_direct_gap_eV": 6.1, "least_direct_gap_at": "near k = (0.34, 0.34, 0)", "band_gap_with_spin_orbit_eV": 6.08}, "structure": {"cell": {"a": 5.533, "c": 18.479}, "sites": [["K", "6c", 0, 0, 0.194], ["Mg", "3a", 0, 0, 0], ["Se", "6c", 0, 0, 0.3682], ["O", "18h", 0.1612, 0.8388, 0.5936]], "relaxed_in": "r²SCAN", "starting_structure": "a calculated one, made by putting other elements into a structure from the Materials Project or the Crystallography Open Database and relaxing it with the learned potential PET-OMat"}, "ground_state": {"method": "r²SCAN", "program": "dft", "energy_above_hull_meV_per_atom": 0, "band_gap_eV": 5.12, "magnetic_order": "none"}, "notes_on_the_results": {"notes": ["At their nearest, the two edges' k-points lie 0.20 Å⁻¹ apart.", "Spin–orbit coupling doesn't change the gap in r²SCAN on this structure, and so is taken not to change HSE06's."], "on_the_method": {"known_error": "In our tests on 19 crystals other than halides to which it gave over 6 eV, HSE06 missed the measured gap, mostly an edge of absorption, by 0.65 eV on average, and was usually too narrow."}}, "run_times": {"this_property": ["HSE06 single point with band energies (11 atoms, 36 k-points, bands at 5 k-points): 9 s on 16 vCPUs (AMD EPYC).", "r²SCAN+SOC single point with band energies (11 atoms, 4×4×4 k-mesh, with a search for the band edges over many further k-points): 5 s on 16 vCPUs (AMD EPYC).", "Together these used 3.7 vCPU-minutes.", "Of these, the runs added for a study of the band edges with spin–orbit coupling (methods run: r²SCAN+SOC) used 80 vCPU-seconds.", "A calculation may also rest on runs that weren't added for it."]}}